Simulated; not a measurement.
{"material": "Na(110) on VB(101) (CrB structure)", "family": "metal films on borides", "design": {"metal": "Na(110)", "substrate": "VB(101)"}, "interface": "Na(110) on VB(101) (CrB structure)", "metal_structure": "bcc", "model": "A clean film on a clean face, at 0 K. It is strained to a common cell with at least six of its atoms to a layer, and never to a smaller one or a multiple of that, even where the two lattices match, so it usually meets the face at many different sites. The work of adhesion is the work to part them, or twice the metal's surface energy if that is less. The contact angle follows from it by the Young–Dupré equation.", "method": "r²SCAN+rVV10 with PAW at 450 eV, in the DFT code. The learned potential PET-MAD searched for the face's reconstruction and the film's placing, and DFT relaxed the lowest that it found, with the ceramic's lower half held and the film's outer layers rigid. There is no dipole correction. Each material's crystal and surface energy, and an insulator's band edges, were calculated once beforehand, and aren't among this design's timed runs.", "check_against_measurements": {"summary": "The work of adhesion was compared with published wetting, mostly read at second hand (Samsonov 1973, Passerone 2006 and 2007, and others). Nearly all is of liquid drops, whose works were divided by 0.78, the median ratio of the liquids' measured tensions to the calculated surface energies. On 18 pairs, changes were 1.21 J/m² off, against 1.36 for predicting none. All 18 were calculated to wet fully, though 13 were measured at over 90°, perhaps on oxidised faces. Each value is then twice the metal's surface energy, whatever the substrate. With one disputed pair, Cu on TiB₂, the method is no better than predicting no change. The height is unchecked. Those pairs are all on TiB₂, ZrB₂ and HfB₂, so the other borides are unchecked, as are films of Sb, Bi and compounds.", "properties": {"work of adhesion": {"bar": "missed, with an error in a change of 1.21 J/m² where at most 0.45 was allowed, and 55% of signs right where 80% were needed", "least_change_taken_as_resolved": "1.3 J/m²"}}}, "caution": "Some of these results are doubtful; see the notes after them.", "work_of_adhesion_J_per_m2": 0.53, "work_to_part_J_per_m2": 1.32, "work_to_part_before_sides_relax_J_per_m2": 1.42, "work_to_part_by_PET_MAD_J_per_m2": 1.14, "given_back_as_sides_relax_J_per_m2": {"film": 0.07, "ceramic": 0.02}, "contact_angle_degrees": 0, "metal_surface_energy_J_per_m2": 0.26, "ceramic_surface_energy_mean_of_both_faces_J_per_m2": 3.91, "first_layer_above_highest_ceramic_atom_angstrom": 2.22, "first_layer_to_nearest_ceramic_atom": {"Na–V": {"least_angstrom": 2.87, "mean_angstrom": 3.09, "film_atoms": 8, "film_atoms_near_the_least": 6, "near_means_within_angstrom": 0.35}, "Na–B": {"least_angstrom": 2.52, "mean_angstrom": 2.71, "film_atoms": 8, "film_atoms_near_the_least": 6, "near_means_within_angstrom": 0.35}}, "in_the_top_angstrom_of_a_cell_of_the_bare_face": "4 B and 2 V", "area_angstrom2": 101.4, "film_principal_strains": [0.0071, 0.0045], "angle_as_laid_between_film_shortest_in_plane_bond_and_face_shortest_repeat_degrees": 54.8, "k_mesh": [6, 1, 1], "crystals": ["VB is indexed in Cmcm, with a = 3.025 Å, b = 7.993 Å, c = 2.954 Å, as DFT relaxed it. It started from the Crystallography Open Database's entry 2107291, which PET-MAD relaxed first."], "structure_relaxed_by_PET_MAD": {"cell_angstrom": [[4.228, 0.0, 0.0], [0.0, 23.98, 0.0], [0.0, 0.0, 29.741]], "elements": ["V", "V", "V", "V", "V", "V", "B", "B", "B", "B", "B", "B", "V", "V", "V", "V", "V", "V", "B", "B", "B", "B", "B", "B", "V", "V", "V", "V", "V", "V", "B", "B", "B", "B", "B", "B", "V", "V", "V", "V", "V", "V", "B", "B", "B", "B", "B", "B", "V", "V", "V", "B", "B", "B", "V", "V", "V", "B", "B", "B", "V", "V", "V", "V", "V", "V", "B", "B", "B", "B", "B", "B", "V", "V", "V", "V", "V", "V", "B", "B", "B", "B", "B", "B", "V", "V", "V", "V", "V", "V", "B", "B", "B", "B", "B", "B", "Na", "Na", "Na", "Na", "Na", "Na", "Na", "Na", "Na", "Na", "Na", "Na", "Na", "Na", "Na", "Na", "Na", "Na", "Na", "Na", "Na", "Na", "Na", "Na", "Na", "Na", "Na", "Na", "Na", "Na", "Na", "Na"], "positions_angstrom": [[0.553, 5.207, 5.536], [0.553, 13.201, 5.536], [0.553, 21.194, 5.536], [2.667, 6.782, 5.536], [2.667, 14.775, 5.536], [2.667, 22.769, 5.536], [0.595, 7.44, 5.5], [0.595, 15.433, 5.5], [0.595, 23.427, 5.5], [2.708, 4.549, 5.5], [2.708, 12.542, 5.5], [2.708, 20.536, 5.5], [1.637, 1.156, 6.544], [1.637, 9.149, 6.544], [1.637, 17.142, 6.544], [3.752, 2.84, 6.545], [3.752, 10.834, 6.545], [3.752, 18.827, 6.545], [1.644, 3.463, 6.384], [1.644, 11.456, 6.384], [1.644, 19.45, 6.384], [3.758, 0.533, 6.384], [3.758, 8.526, 6.384], [3.758, 16.52, 6.384], [2.731, 5.187, 7.592], [2.731, 13.18, 7.592], [2.731, 21.174, 7.592], [0.617, 6.803, 7.592], [0.617, 14.796, 7.592], [0.617, 22.79, 7.592], [2.738, 7.508, 7.57], [2.738, 15.501, 7.57], [2.738, 23.494, 7.57], [0.624, 4.482, 7.57], [0.624, 12.476, 7.57], [0.624, 20.469, 7.57], [3.812, 1.181, 8.627], [3.812, 9.174, 8.627], [3.812, 17.168, 8.627], [1.698, 2.816, 8.627], [1.698, 10.809, 8.627], [1.698, 18.803, 8.627], [3.812, 3.495, 8.627], [3.812, 11.488, 8.627], [3.812, 19.481, 8.627], [1.698, 0.502, 8.627], [1.698, 8.496, 8.627], [1.698, 16.489, 8.627], [0.67, 5.177, 9.715], [0.667, 13.173, 9.729], [0.67, 21.17, 9.711], [0.67, 7.493, 9.685], [0.67, 15.485, 9.708], [0.671, 23.481, 9.703], [2.785, 6.807, 9.711], [2.781, 14.804, 9.73], [2.784, 22.801, 9.716], [2.785, 4.496, 9.703], [2.784, 12.493, 9.708], [2.784, 20.485, 9.686], [1.752, 1.186, 10.753], [1.761, 9.171, 10.749], [1.755, 17.179, 10.734], [3.867, 2.812, 10.755], [3.87, 10.799, 10.736], [3.874, 18.807, 10.751], [1.741, 3.506, 10.758], [1.744, 11.498, 10.751], [1.747, 19.495, 10.747], [3.855, 0.492, 10.758], [3.862, 8.483, 10.746], [3.858, 16.479, 10.752], [2.849, 5.147, 11.789], [2.837, 13.142, 11.814], [2.851, 21.14, 11.732], [0.738, 6.84, 11.73], [0.722, 14.838, 11.814], [0.736, 22.833, 11.789], [2.853, 7.452, 11.938], [2.832, 15.482, 11.965], [2.844, 23.447, 11.953], [0.73, 4.532, 11.952], [0.719, 12.496, 11.963], [0.738, 20.526, 11.938], [3.916, 1.21, 12.799], [3.953, 9.174, 12.786], [3.937, 17.223, 12.76], [1.801, 2.789, 12.8], [1.824, 10.755, 12.76], [1.838, 18.806, 12.788], [3.9, 3.451, 12.863], [3.894, 11.374, 12.836], [3.912, 19.467, 12.875], [1.786, 0.551, 12.859], [1.8, 8.514, 12.873], [1.778, 16.607, 12.835], [2.334, 9.271, 15.451], [5.125, 6.096, 14.448], [2.454, 15.392, 14.886], [4.55, 12.576, 14.894], [3.058, 21.885, 14.449], [4.446, 18.69, 15.453], [3.391, 27.391, 15.442], [5.51, 24.56, 15.438], [4.768, 9.464, 18.417], [2.858, 6.426, 18.058], [4.747, 15.449, 18.149], [2.631, 12.47, 18.161], [4.99, 21.498, 18.058], [2.658, 18.448, 18.414], [5.127, 27.447, 18.423], [3.019, 24.447, 18.412], [2.788, 9.471, 21.264], [4.902, 6.473, 21.264], [2.788, 15.466, 21.264], [4.902, 12.468, 21.264], [2.788, 21.461, 21.264], [4.902, 18.464, 21.264], [2.788, 27.456, 21.264], [4.902, 24.458, 21.264], [4.902, 9.471, 24.241], [2.788, 6.473, 24.241], [4.902, 15.466, 24.241], [2.788, 12.468, 24.241], [4.902, 21.461, 24.241], [2.788, 18.464, 24.241], [4.902, 27.456, 24.241], [2.788, 24.458, 24.241]]}, "structure_relaxed_by_DFT": {"cell_angstrom": [[4.228, 0.0, 0.0], [0.0, 23.98, 0.0], [0.0, 0.0, 29.741]], "elements": ["V", "V", "V", "V", "V", "V", "B", "B", "B", "B", "B", "B", "V", "V", "V", "V", "V", "V", "B", "B", "B", "B", "B", "B", "V", "V", "V", "V", "V", "V", "B", "B", "B", "B", "B", "B", "V", "V", "V", "V", "V", "V", "B", "B", "B", "B", "B", "B", "V", "V", "V", "B", "B", "B", "V", "V", "V", "B", "B", "B", "V", "V", "V", "V", "V", "V", "B", "B", "B", "B", "B", "B", "V", "V", "V", "V", "V", "V", "B", "B", "B", "B", "B", "B", "V", "V", "V", "V", "V", "V", "B", "B", "B", "B", "B", "B", "Na", "Na", "Na", "Na", "Na", "Na", "Na", "Na", "Na", "Na", "Na", "Na", "Na", "Na", "Na", "Na", "Na", "Na", "Na", "Na", "Na", "Na", "Na", "Na", "Na", "Na", "Na", "Na", "Na", "Na", "Na", "Na"], "positions_angstrom": [[0.553, 5.207, 5.536], [0.553, 13.201, 5.536], [0.553, 21.194, 5.536], [2.667, 6.782, 5.536], [2.667, 14.775, 5.536], [2.667, 22.769, 5.536], [0.595, 7.44, 5.5], [0.595, 15.433, 5.5], [0.595, 23.427, 5.5], [2.708, 4.549, 5.5], [2.708, 12.542, 5.5], [2.708, 20.536, 5.5], [1.637, 1.156, 6.544], [1.637, 9.149, 6.544], [1.637, 17.142, 6.544], [3.752, 2.84, 6.545], [3.752, 10.834, 6.545], [3.752, 18.827, 6.545], [1.644, 3.463, 6.384], [1.644, 11.456, 6.384], [1.644, 19.45, 6.384], [3.758, 0.533, 6.384], [3.758, 8.526, 6.384], [3.758, 16.52, 6.384], [2.731, 5.187, 7.592], [2.731, 13.18, 7.592], [2.731, 21.174, 7.592], [0.617, 6.803, 7.592], [0.617, 14.796, 7.592], [0.617, 22.79, 7.592], [2.738, 7.508, 7.57], [2.738, 15.501, 7.57], [2.738, 23.494, 7.57], [0.624, 4.482, 7.57], [0.624, 12.476, 7.57], [0.624, 20.469, 7.57], [3.812, 1.181, 8.627], [3.812, 9.174, 8.627], [3.812, 17.168, 8.627], [1.698, 2.816, 8.627], [1.698, 10.809, 8.627], [1.698, 18.803, 8.627], [3.812, 3.495, 8.627], [3.812, 11.488, 8.627], [3.812, 19.481, 8.627], [1.698, 0.502, 8.627], [1.698, 8.496, 8.627], [1.698, 16.489, 8.627], [0.669, 5.174, 9.709], [0.666, 13.169, 9.718], [0.667, 21.164, 9.702], [0.665, 7.498, 9.682], [0.667, 15.489, 9.705], [0.668, 23.484, 9.701], [2.781, 6.813, 9.702], [2.78, 14.808, 9.718], [2.783, 22.804, 9.709], [2.782, 4.494, 9.701], [2.781, 12.488, 9.705], [2.779, 20.479, 9.682], [1.752, 1.187, 10.736], [1.752, 9.174, 10.732], [1.752, 17.181, 10.723], [3.866, 2.81, 10.736], [3.866, 10.796, 10.723], [3.866, 18.803, 10.732], [1.741, 3.506, 10.752], [1.74, 11.499, 10.747], [1.739, 19.494, 10.739], [3.855, 0.491, 10.753], [3.854, 8.483, 10.739], [3.854, 16.478, 10.747], [2.84, 5.143, 11.783], [2.83, 13.134, 11.792], [2.836, 21.132, 11.725], [0.722, 6.845, 11.726], [0.716, 14.844, 11.792], [0.726, 22.834, 11.782], [2.836, 7.436, 11.95], [2.826, 15.458, 11.971], [2.836, 23.433, 11.962], [0.721, 4.544, 11.962], [0.712, 12.52, 11.971], [0.722, 20.542, 11.951], [3.924, 1.21, 12.791], [3.949, 9.171, 12.778], [3.934, 17.223, 12.759], [1.81, 2.786, 12.79], [1.82, 10.755, 12.759], [1.835, 18.807, 12.779], [3.892, 3.447, 12.86], [3.893, 11.381, 12.829], [3.907, 19.461, 12.866], [1.778, 0.55, 12.86], [1.793, 8.516, 12.866], [1.779, 16.597, 12.83], [2.239, 9.297, 15.478], [5.223, 6.023, 14.464], [2.421, 15.355, 14.923], [4.531, 12.606, 14.933], [3.126, 21.95, 14.46], [4.35, 18.668, 15.481], [3.393, 27.344, 15.465], [5.509, 24.598, 15.464], [4.756, 9.471, 18.447], [2.869, 6.441, 18.03], [4.758, 15.457, 18.137], [2.642, 12.464, 18.141], [4.995, 21.481, 18.034], [2.645, 18.442, 18.455], [5.112, 27.447, 18.407], [3.0, 24.453, 18.401], [2.791, 9.471, 21.228], [4.905, 6.473, 21.228], [2.791, 15.466, 21.228], [4.905, 12.468, 21.228], [2.791, 21.461, 21.228], [4.905, 18.463, 21.228], [2.791, 27.456, 21.228], [4.905, 24.458, 21.228], [4.905, 9.471, 24.204], [2.791, 6.473, 24.204], [4.905, 15.466, 24.204], [2.791, 12.468, 24.204], [4.905, 21.461, 24.204], [2.791, 18.463, 24.204], [4.905, 27.456, 24.204], [2.791, 24.458, 24.204]]}, "work_of_adhesion_is_capped": "The calculated work to part is larger than the metal's own work of cohesion, so the work of adhesion is the latter. The work to part is the interface's, and a margin of under about 0.1 J/m² doesn't settle which would break first.", "notes_on_the_results": {"warnings": ["The first layer's atoms have moved sideways against one another by 0.5 Å in rms, so that layer has turned or rearranged under the rest of the film, and the results are for that structure. In PET-MAD this placing takes 1.14 J/m² to part, against a median of 1.13 for all 16."]}, "run_times": ["search of a film's placings with PET-MAD (128 atoms): 73 s on 16 vCPUs (AMD EPYC).", "r²SCAN+rVV10 relaxation of a slab, 5 runs (32 to 128 atoms): 14 to 307 s each on 16 vCPUs (AMD EPYC, Intel Xeon)."]}